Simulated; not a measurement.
{"formula": "Ca2Pt2Cu", "space_group": "Immm", "property": "electric field gradients and quadrupole couplings", "method": {"name": "r²SCAN", "program": "dft", "known_error": "These runs use's own PAW data, which differ from the ground state's."}, "notes": ["The gradients are for atoms at rest. Vzz is the tensor's principal value of largest size. A coupling is the size of eQVzz/h, for the isotope's tabulated quadrupole moment Q (Stone, IAEA, INDC(NDS)-0833, 2021).", "Spin–orbit coupling is left out, which can move the gradients at and beside Pt. In our tests it moved some heavy elements' by next to nothing, and Bi's in Bi₂Se₃ by over half.", "We haven't compared a gradient at Pt with measurement, so the known error doesn't cover it."], "caution": "Some of these results are doubtful; see the notes after them.", "values": {"sites": {"Ca": {"Vzz_1e21_V_per_m2": -2.63, "asymmetry": 0.87, "isotope": "43Ca", "quadrupole_coupling_size_MHz": 2.6, "highest_NQR_line_MHz": 0.511}, "Pt": {"Vzz_1e21_V_per_m2": -36.2, "asymmetry": 0.84, "Vzz_axis": "along b (towards a neighbouring Pt)"}, "Cu": {"Vzz_1e21_V_per_m2": 5.73, "asymmetry": 0.55, "isotope": "63Cu", "quadrupole_coupling_size_MHz": 30.5, "highest_NQR_line_MHz": 16.0}}}, "structure": {"cell": {"a": 4.256, "b": 5.557, "c": 8.58}, "sites": [["Ca", "4i", 0, 0, 0.303], ["Pt", "4g", 0, 0.2562, 0], ["Cu", "2b", 0, 0.5, 0.5]], "relaxed_in": "r²SCAN", "starting_structure": "a calculated one from the Alexandria database"}, "ground_state": {"method": "r²SCAN", "program": "dft", "energy_above_hull_meV_per_atom": 0, "magnetic_order": "none"}, "notes_on_the_results": {"notes": ["By Löwdin's projections in the DFT code, Pt's d orbitals hold 9.19 electrons, and dxy + dx²−y² − (dxz + dyz)/2 − dz² is +0.11, with z along the axis of Vzz. These counts move charge from anions to cations, so they compare only between sites with like neighbours, and to about 0.03 electron. A positive imbalance makes Vzz more positive, but uneven p orbitals, which aren't counted, often outweigh it.", "The gradient at Pt is what is left of large parts that cancel.", "At Ca and Cu, a coarser mesh of k-points may change the gradient by up to a quarter, or by 0.04 × 10²¹ V/m² where it is small.", "Where the asymmetry is near 1, Vzz's sign and axis say little."]}, "run_times": {"this_property": ["r²SCAN single point with electric field gradients (5 atoms, 4,000 k-points): 69 s on 4 vCPUs (Intel Xeon).", "r²SCAN single point with electric field gradients on a coarser k-mesh as a check (5 atoms, 1,944 k-points): 45 s on 4 vCPUs (Intel Xeon).", "r²SCAN single point (5 atoms, 864 k-points): 18 s on 4 vCPUs (AMD EPYC).", "Together these used 8.8 vCPU-minutes."]}}